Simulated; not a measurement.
{"formula": "C14H10CdN12S2", "space_group": "P2_1/c", "property": "orbital make-up of the electronic states", "method": {"name": "r²SCAN+rVV10, with Löwdin's projections of the states", "program": "our DFT code", "known_error": "In our tests on 61 crystals, our DFT code and VASP agreed within 0.05 eV on a centre and 1 point on a share nine times in ten, but another choice of orbitals often changes a share by 10 to 60% of itself, and typically moves a centre by 0.1 eV, or by 0.3 for an early metal's d and 0.7 for a metal's p."}, "notes": ["Our DFT code projects the states on free atoms' orbitals, made orthogonal by Löwdin's method, and our own script averages over energy, so counts and shares are approximate.", "A shell's centre is the mean energy of the middle 80% of its filled states, over all its element's atoms, and its marks are the means around their 10% and 90% points. Its count includes its share of the bonds, so a formally empty shell has one too.", "What a shell has below the lowest energy that is counted, as in the 2s bands of N, O and F, is left out, so its count can be short.", "In our tests against measurement (in arXiv:1505.05245 and arXiv:2007.11150), r²SCAN put the d states of Zn and Cd 1.6 to 3.2 eV too high.", "Energies are from the valence-band top, and states are counted down to −12 eV, or −17 for Cd 4d. A shell may have gaps between its marks, so its centre is a mean and needn't be a level. Weight in a distant band can pull a mark far out, and the centre too.", "The shares of the highest filled and the lowest empty state are means over any states that are degenerate with them. Those within 0.3 eV can differ, since a flatter band nearby can outweigh that state.", "The rest of the states lies in shells that aren't named, such as most elements' outer s, or in no orbital, as between the atoms. Most metals' empty p shells aren't projected on, so their neighbours' counts and shares take in part of that weight.", "The remaining notes are on the crystal's structure and ground state.", "The gap in r²SCAN+rVV10 is typically 20 to 30% too narrow, by our tests."], "values": {"filled_shells": {"Cd 4d": {"electrons_per_atom": 10.0, "centre_eV": -7.06, "lower_mark_eV": -7.8, "upper_mark_eV": -5.4}, "C 2p": {"electrons_per_atom": 2.5, "centre_eV": -5.43, "lower_mark_eV": -9.5, "upper_mark_eV": -1.6}, "N 2p": {"electrons_per_atom": 3.2, "centre_eV": -4.46, "lower_mark_eV": -9.3, "upper_mark_eV": -1.3}, "H 1s": {"electrons_per_atom": 0.7, "centre_eV": -6.73, "lower_mark_eV": -9.8, "upper_mark_eV": -4.1}, "S 3p": {"electrons_per_atom": 4.4, "centre_eV": -2.01, "lower_mark_eV": -6.1, "upper_mark_eV": -0.2}}, "shares_within_0.3_eV_of_the_valence_band_top_percent": {"S 3p": 70, "N 2p": 25, "Cd 4d": 1, "C 2p": 1, "the rest": 2}, "shares_within_0.3_eV_of_the_conduction_band_bottom_percent": {"N 2p": 57, "C 2p": 39, "the rest": 4}, "shares_of_the_highest_filled_state_percent": {"S 3p": 71, "N 2p": 24, "Cd 4d": 2, "C 2p": 1, "the rest": 2}, "shares_of_the_lowest_empty_state_percent": {"N 2p": 54, "C 2p": 42, "the rest": 3}}, "structure": {"cell": {"a": 12.452, "b": 10.724, "c": 6.929, "beta": 106.54}, "sites": [["Cd", "2a", 0, 0, 0], ["C", "4e", 0.0917, 0.2239, 0.3755], ["C", "4e", 0.1559, 0.7392, 0.0204], ["C", "4e", 0.2652, 0.7018, 0.0614], ["C", "4e", 0.3414, 0.1381, 0.8001], ["C", "4e", 0.3913, 0.2522, 0.8665], ["C", "4e", 0.4406, 0.6733, 0.6314], ["C", "4e", 0.49, 0.561, 0.7117], ["N", "4e", 0.0764, 0.1681, 0.8776], ["N", "4e", 0.1542, 0.6339, 0.5218], ["N", "4e", 0.2555, 0.5898, 0.5621], ["N", "4e", 0.3236, 0.6895, 0.5865], ["N", "4e", 0.401, 0.0438, 0.7571], ["N", "4e", 0.5016, 0.2304, 0.4035], ["H", "4e", 0.0805, 0.6844, 0.9915], ["H", "4e", 0.2529, 0.1227, 0.7791], ["H", "4e", 0.3065, 0.6121, 0.0837], ["H", "4e", 0.3415, 0.1693, 0.3903], ["H", "4e", 0.4414, 0.0135, 0.2506], ["S", "4e", 0.1147, 0.0741, 0.3775]], "relaxed_in": "r²SCAN+rVV10", "starting_structure": "a measured one from the Crystallography Open Database"}, "ground_state": {"method": "r²SCAN+rVV10", "program": "our DFT code", "energy_above_hull_meV_per_atom": 304, "magnetic_order": "none"}, "notes_on_the_results": {"notes": ["The remaining notes are on the crystal's structure and ground state.", "Its volume ends 6% smaller than in the measured structure from which it began. The calculation leaves out thermal and zero-point expansion."]}, "run_times": {"this_property": ["Our DFT code, r²SCAN+rVV10 single point with density of states (78 atoms, 36 k-points, 270-point k-mesh for the density of states): 4.2 min on 16 vCPUs (AMD EPYC)."]}}